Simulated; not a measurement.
{"formula": "Cs3RbMg2Br8", "space_group": "P-3m1", "property": "electric field gradients and quadrupole couplings", "method": {"name": "r²SCAN+rVV10", "program": "dft", "known_error": "In our tests on 74 crystals, 83 quadrupole couplings of various elements lay typically 10% from the measured ones, and within 25% four times in five, though small ones can be far off."}, "notes": ["The gradients are for atoms at rest. Vzz is the tensor's principal value of largest size. A coupling is the size of eQVzz/h, for the isotope's tabulated quadrupole moment Q (Stone, IAEA, INDC(NDS)-0833, 2021). A site's number counts its element's sites in the structure's order.", "The remaining notes are on the crystal's structure and ground state.", "The gap of a halide in r²SCAN+rVV10 is typically 25 to 35% too narrow, by our tests."], "values": {"sites": {"Cs1": {"Vzz_1e21_V_per_m2": -4.49, "asymmetry": 0.0, "isotope": "133Cs", "quadrupole_coupling_size_MHz": 0.372, "highest_NQR_line_MHz": 0.08}, "Cs2": {"Vzz_1e21_V_per_m2": -5.52, "asymmetry": 0.0, "isotope": "133Cs", "quadrupole_coupling_size_MHz": 0.458, "highest_NQR_line_MHz": 0.098}, "Rb": {"Vzz_1e21_V_per_m2": -3.44, "asymmetry": 0.0, "isotope": "87Rb", "quadrupole_coupling_size_MHz": 11.1, "highest_NQR_line_MHz": 5.56}, "Mg": {"Vzz_1e21_V_per_m2": -1.08, "asymmetry": 0.0, "isotope": "25Mg", "quadrupole_coupling_size_MHz": 5.2, "highest_NQR_line_MHz": 1.56}, "Br1": {"Vzz_1e21_V_per_m2": 13.0, "asymmetry": 0.0, "Vzz_axis": "along c (towards a neighbouring Mg)", "isotope": "79Br", "quadrupole_coupling_size_MHz": 96.7, "highest_NQR_line_MHz": 48.4}, "Br2": {"Vzz_1e21_V_per_m2": 8.48, "asymmetry": 0.15, "Vzz_axis": "towards a neighbouring Mg", "isotope": "79Br", "quadrupole_coupling_size_MHz": 63.3, "highest_NQR_line_MHz": 31.7}}}, "structure": {"cell": {"a": 7.968, "c": 10.24}, "sites": [["Cs", "1a", 0, 0, 0], ["Cs", "2d", "1/3", "2/3", 0.3864], ["Rb", "1b", 0, 0, 0.5], ["Mg", "2d", "1/3", "2/3", 0.8149], ["Br", "2d", "1/3", "2/3", 0.0521], ["Br", "6i", 0.1713, 0.8287, 0.7083]], "relaxed_in": "r²SCAN+rVV10", "starting_structure": "a calculated one from the Alexandria database"}, "ground_state": {"method": "r²SCAN+rVV10", "program": "dft", "energy_above_hull_meV_per_atom": 80, "magnetic_order": "none"}, "notes_on_the_results": {"notes": ["By Löwdin's projections, Br1's p orbital along the axis of Vzz holds 1.81 electrons, and the two across it 1.93 each on average; Br2's p orbital along the axis of Vzz holds 1.86 electrons, and the two across it 1.90 each on average. These counts move charge from anions to cations, so they compare only between sites with like neighbours, and to about 0.03 electron. In our tests an imbalance of under 0.2 electron followed the gradient poorly."]}, "run_times": {"this_property": ["r²SCAN+rVV10 single point with electric field gradients (14 atoms, 100 k-points): 32 s on 4 vCPUs (Intel Xeon).", "r²SCAN+rVV10 single point (14 atoms, 100 k-points): 36 s on 4 vCPUs (Intel Xeon).", "Together these used 4.5 vCPU-minutes."]}}